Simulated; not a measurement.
{"formula": "Ta2IrPd", "space_group": "P4/mmm", "property": "Bader charges", "method": {"name": "r²SCAN, with Bader's analysis of the density", "program": "our DFT code", "known_error": "In our tests on over 100 crystals, our DFT code's and VASP's mean charges of an element differed by 0.01 e in the median, and by about 0.3 e at most, in perchlorates, where our DFT code's match a calculation with all the electrons."}, "notes": ["A Bader charge is not an oxidation state: in a salt it's usually smaller, and in an alloy it also counts how the atoms share the space.", "Our own script averages the atoms' charges, and gives any maximum of the density on a bond between two like atoms of a non-metal or metalloid to those atoms.", "Electrons between the atoms, as in an electride, count as an atom's unless the density has a maximum there.", "The values leave out spin–orbit coupling."], "values": {"mean_charges_e": {"Ta": 1.1, "Ir": -1.27, "Pd": -0.93}, "mean_basin_volumes_Å3": {"Ta": 13.8, "Ir": 18.4, "Pd": 17.9}}, "structure": {"cell": {"a": 2.829, "c": 7.983}, "sites": [["Ta", "2g", 0, 0, 0.2417], ["Ir", "1c", 0.5, 0.5, 0], ["Pd", "1d", 0.5, 0.5, 0.5]], "relaxed_in": "r²SCAN", "starting_structure": "a calculated one from the Alexandria database"}, "ground_state": {"method": "r²SCAN", "program": "our DFT code", "energy_above_hull_meV_per_atom": 79, "magnetic_order": "none"}, "run_times": {"this_property": ["Our DFT code, r²SCAN single point with Bader charges (4 atoms, 3,380 k-points): 19 s on 4 vCPUs (AMD EPYC)."]}}